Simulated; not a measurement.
{"formula": "LaIrO5", "space_group": "P-1", "property": "phonon spectrum", "method": {"name": "harmonic phonons by finite displacements in r²SCAN", "program": "Our DFT code for the forces and phonopy 4.13 for the interpolation, with our own scripts for the force constants and sums", "known_error": "In our tests of r²SCAN, 11 of 136 crystals with a measured structure had an imaginary mode, and in 7 crystals whose lowest mode was at 20i to 73i cm⁻¹, VASP's lay within 9 cm⁻¹ of it."}, "notes": ["The force constants are from frozen waves at 8 distinct wavevectors, on a superlattice that is at least 11 Å across. The softest waves were calculated again with more k-points.", "The electrons are smeared by 0.15 eV, which weakens any anomaly that comes from the Fermi surface.", "The zone's boundary is listed only where a wave doubles the cell.", "The k-points can move a metal's low modes far: in our tests a denser mesh raised one by half in one metal, and made a large imaginary one real in another.", "The spectrum is that of this magnetic state, and weak moments that the real metal lacks could hide an instability.", "The dispersion's lines are in the reciprocal axes of the conventional cell, and run from Γ up to the wave that doubles the primitive cell. A point with * is interpolated, which is least sure for the lowest branches, and can make a real mode imaginary.", "A negative frequency is an imaginary one.", "Wavevectors q are in the reciprocal axes of the conventional cell.", "The values leave out spin–orbit coupling.", "The remaining notes are on the crystal's structure and ground state.", "Without a U, r²SCAN can turn an insulating oxide or halide with moments into a metal.", "r²SCAN can give a metal moments that are too large, or that the real one lacks, and can choose the wrong order."], "caution": "Some of these results are doubtful; see the notes after them.", "values": {"has_imaginary_modes": true, "most_imaginary_frequency_cm-1": -14, "most_imaginary_at": "q = (1/2, 1/2, 0)", "highest_frequency_cm-1": 820, "optical_frequencies_at_gamma_cm-1": [58, 93, 97, 103, 108, 116, 125, 129, 137, 149, 174, 177, 226, 229, 234, 248, 279, 286, 296, 310, 321, 338, 355, 359, 406, 415, 425, 426, 462, 537, 579, 586, 606, 615, 647, 706, 720, 761, 820], "frequencies_at_zone_boundary_cm-1": {"q = (1/2, 1/2, 0)": [-14, 23, 50, 68, 95, 100, 108, 115, 122, 129, 137, 148, 158, 175, 178, 228, 228, 237, 270, 278, 295, 307, 312, 320, 344, 359, 367, 401, 411, 417, 423, 465, 535, 579, 590, 618, 649, 692, 718, 738, 743, 762], "q = (1/2, 0, 1/2)": [37, 64, 66, 82, 85, 97, 110, 113, 114, 120, 138, 151, 155, 158, 199, 209, 243, 253, 272, 274, 290, 294, 309, 314, 362, 367, 368, 375, 412, 417, 445, 446, 560, 560, 612, 624, 639, 663, 706, 721, 768, 785], "q = (0, 0, 1/2)": [40, 61, 67, 71, 78, 80, 107, 115, 122, 127, 129, 137, 147, 154, 195, 207, 226, 241, 261, 282, 297, 300, 308, 318, 354, 360, 390, 397, 409, 421, 432, 432, 566, 570, 583, 608, 631, 633, 707, 713, 780, 800], "q = (1/2, 1/2, 1/2)": [42, 60, 69, 89, 96, 99, 108, 118, 118, 131, 133, 141, 151, 157, 197, 217, 236, 248, 283, 284, 291, 306, 309, 322, 362, 367, 389, 401, 405, 411, 432, 433, 571, 590, 595, 611, 655, 663, 715, 719, 759, 768], "q = (1/2, 0, 0)": [42, 47, 65, 78, 87, 93, 102, 112, 112, 121, 129, 139, 146, 166, 189, 232, 233, 239, 264, 278, 291, 296, 305, 318, 345, 359, 372, 396, 409, 416, 446, 467, 543, 565, 597, 619, 658, 660, 715, 719, 734, 808], "q = (0, 1/2, 0)": [48, 64, 68, 81, 93, 96, 103, 113, 118, 129, 137, 139, 143, 168, 186, 223, 229, 233, 264, 281, 290, 300, 317, 318, 348, 361, 361, 400, 407, 414, 449, 467, 542, 554, 617, 619, 661, 665, 710, 724, 742, 801], "q = (0, 1/2, 1/2)": [49, 73, 80, 85, 86, 106, 113, 118, 119, 125, 140, 141, 152, 158, 196, 209, 239, 265, 266, 280, 290, 295, 305, 312, 360, 366, 376, 377, 409, 414, 445, 446, 548, 580, 615, 624, 648, 669, 703, 729, 767, 779]}, "dispersion_cm-1": {"(ζ, 0, 0)": {"ζ = 0": [0, 0, 0, 58, 93, 97, 103, 108, 116, 125, 129, 137, 149, 174, 177, 226, 229, 234, 248, 279, 286, 296, 310, 321, 338, 355, 359, 406, 415, 425, 426, 462, 537, 579, 586, 606, 615, 647, 706, 720, 761, 820], "ζ = 1/4*": [35, 39, 56, 72, 80, 88, 103, 115, 119, 124, 132, 138, 149, 164, 184, 230, 233, 235, 258, 278, 288, 297, 306, 319, 341, 360, 362, 399, 412, 422, 438, 464, 540, 570, 594, 612, 636, 653, 707, 720, 751, 815], "ζ = 1/2": [42, 47, 65, 78, 87, 93, 102, 112, 112, 121, 129, 139, 146, 166, 189, 232, 233, 239, 264, 278, 291, 296, 305, 318, 345, 359, 372, 396, 409, 416, 446, 467, 543, 565, 597, 619, 658, 660, 715, 719, 734, 808]}, "(0, ζ, 0)": {"ζ = 0": [0, 0, 0, 58, 93, 97, 103, 108, 116, 125, 129, 137, 149, 174, 177, 226, 229, 234, 248, 279, 286, 296, 310, 321, 338, 355, 359, 406, 415, 425, 426, 462, 537, 579, 586, 606, 615, 647, 706, 720, 761, 820], "ζ = 1/4*": [36, 48, 66, 73, 80, 96, 108, 114, 118, 126, 132, 142, 150, 160, 182, 224, 230, 233, 259, 280, 289, 296, 312, 320, 343, 358, 361, 402, 410, 420, 439, 465, 538, 563, 606, 613, 638, 655, 707, 721, 753, 812], "ζ = 1/2": [48, 64, 68, 81, 93, 96, 103, 113, 118, 129, 137, 139, 143, 168, 186, 223, 229, 233, 264, 281, 290, 300, 317, 318, 348, 361, 361, 400, 407, 414, 449, 467, 542, 554, 617, 619, 661, 665, 710, 724, 742, 801]}, "(0, 0, ζ)": {"ζ = 0": [0, 0, 0, 58, 93, 97, 103, 108, 116, 125, 129, 137, 149, 174, 177, 226, 229, 234, 248, 279, 286, 296, 310, 321, 338, 355, 359, 406, 415, 425, 426, 462, 537, 579, 586, 606, 615, 647, 706, 720, 761, 820], "ζ = 1/4*": [25, 36, 56, 62, 84, 92, 99, 114, 118, 122, 130, 138, 157, 168, 176, 220, 229, 243, 247, 285, 289, 298, 312, 319, 352, 358, 359, 407, 416, 419, 425, 452, 548, 577, 584, 607, 618, 646, 705, 718, 769, 812], "ζ = 1/2": [40, 61, 67, 71, 78, 80, 107, 115, 122, 127, 129, 137, 147, 154, 195, 207, 226, 241, 261, 282, 297, 300, 308, 318, 354, 360, 390, 397, 409, 421, 432, 432, 566, 570, 583, 608, 631, 633, 707, 713, 780, 800]}}, "density_of_states": {"bin_width_cm-1": 50, "percent_of_modes": [3, 11, 15, 6, 7, 10, 6, 8, 9, 2, 1, 5, 6, 3, 5, 3, 1], "percent_imaginary": "<0.1"}, "mean_frequency_cm-1": null, "zero_point_energy_meV_per_atom": null, "vibrational_entropy_J_per_K_mol_atoms": null, "isochoric_heat_capacity_J_per_K_mol_atoms": null}, "structure": {"cell": {"a": 5.615, "b": 5.684, "c": 7.522, "alpha": 69.73, "beta": 70.06, "gamma": 71.66}, "sites": [["La", "2i", 0.4409, 0.5568, 0.2487], ["Ir", "1a", 0, 0, 0], ["Ir", "1b", 0, 0, 0.5], ["O", "2i", 0.0112, 0.8665, 0.2823], ["O", "2i", 0.2059, 0.2188, 0.336], ["O", "2i", 0.2488, 0.1767, 0.9385], ["O", "2i", 0.2614, 0.7058, 0.9625], ["O", "2i", 0.2987, 0.7325, 0.5323]], "relaxed_in": "r²SCAN", "starting_structure": "a calculated one from the Alexandria database"}, "ground_state": {"method": "r²SCAN", "program": "our DFT code", "energy_above_hull_meV_per_atom": 147, "magnetic_order": "antiferromagnetic", "kind_of_order_is_decided_in_this_method": false}, "notes_on_the_results": {"notes": ["There are imaginary modes at 1 of the 8 wavevectors that were calculated. The lowest calculated mode is 14i cm⁻¹ at q = (1/2, 1/2, 0). It has 45% of its kinetic energy on Ir, 42% on La and 14% on O. La moves furthest. So in r²SCAN the crystal would distort at 0 K, but that functional can invent such a mode in a magnetic metal. In our test it gave a stable ferromagnet (hcp Co) a mode of about 250i cm⁻¹ in two codes, where PBEsol has a real one at 266 cm⁻¹.", "The sums over the modes don't count as values, since they need every mode to be real. With every imaginary mode taken as a real one of the same size, the sums over the zone give a mean frequency of 332 cm⁻¹, a zero-point energy of 61.7 meV per atom, and at 298 K an entropy of 23.1 and a heat capacity of 19.5 J/(K·mol of atoms). The lowest gap in the spectrum runs from 199 to 206 cm⁻¹.", "It's calculated as a metal, without LO–TO splitting, so if the real crystal has a gap, the top of each band of modes may be too low.", "The forces are those of its calculated antiferromagnetic order at 0 K.", "The remaining notes are on the crystal's structure and ground state.", "The crystal's relaxation began in space group C2/c with 14 atoms in the primitive cell, and didn't keep that symmetry.", "The magnetic order is undecided, since the lowest states are too close to rank with confidence.", "Against the structure on which the magnetic orders were first compared, the lowest one's relaxation strains the crystal by up to 2.5% and shifts atoms by up to 0.52 Å.", "The ground state leaves out spin–orbit coupling, which is strong on Ir, and can change or remove the moments, and with them the order and any gap.", "A further run with spin–orbit coupling ended with markedly other moments than the ground state's, which may or may not be the coupling's doing."]}, "run_times": {"this_property": ["Our DFT code, r²SCAN single point, 253 runs (spin-polarised): from 47 s (28 atoms, 128 k-points) to 9.8 min (56 atoms, 120 k-points) on 16 vCPUs, summing to 10 h.", "phonopy, phonon spectrum and thermal properties from given force constants (14 atoms): 3 s on 4 vCPUs (Intel Xeon).", "phonopy, phonon density of states from given force constants (14 atoms): 2 s on 4 vCPUs (Intel Xeon).", "phonopy, phonon dispersion from given force constants (14 atoms): 1 s on 4 vCPUs (Intel Xeon).", "Together these used 162 vCPU-hours."]}}